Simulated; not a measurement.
{"formula": "Ca2Pd3Ga2", "space_group": "C2/m", "property": "electric field gradients and quadrupole couplings", "method": {"name": "r²SCAN", "program": "our DFT code", "known_error": "In our tests on 74 crystals, 83 quadrupole couplings of various elements lay typically 10% from the measured ones, and within 25% four times in five, though small ones can be far off."}, "notes": ["The gradients are for atoms at rest. Vzz is the tensor's principal value of largest size. A coupling is the size of eQVzz/h, for the isotope's tabulated quadrupole moment Q (Stone, IAEA, INDC(NDS)-0833, 2021). A site's number counts its element's sites in the structure's order."], "caution": "Some of these results are doubtful; see the notes after them.", "values": {"sites": {"Ca": {"Vzz_1e21_V_per_m2": 2.07, "asymmetry": 0.03, "isotope": "43Ca", "quadrupole_coupling_size_MHz": 2.04, "highest_NQR_line_MHz": 0.438}, "Pd1": {"Vzz_1e21_V_per_m2": -10.5, "asymmetry": 0.48, "isotope": "105Pd", "quadrupole_coupling_size_MHz": 168, "highest_NQR_line_MHz": 48.4}, "Pd2": {"Vzz_1e21_V_per_m2": -6.8, "asymmetry": 0.56, "isotope": "105Pd", "quadrupole_coupling_size_MHz": 108, "highest_NQR_line_MHz": 30.9}, "Ga": {"Vzz_1e21_V_per_m2": 5.6, "asymmetry": 0.29, "Vzz_axis": "at 58° to its shortest bond (to Pd)", "isotope": "69Ga", "quadrupole_coupling_size_MHz": 23.1, "highest_NQR_line_MHz": 11.7}}}, "structure": {"cell": {"a": 10.751, "b": 3.889, "c": 7.138, "beta": 113.76}, "sites": [["Ca", "4i", 0.3731, 0, 0.241], ["Pd", "2a", 0, 0, 0], ["Pd", "4i", 0.1335, 0, 0.4416], ["Ga", "4i", 0.3535, 0, 0.7741]], "relaxed_in": "r²SCAN", "starting_structure": "a calculated one from the Alexandria database"}, "ground_state": {"method": "r²SCAN", "program": "our DFT code", "energy_above_hull_meV_per_atom": 69, "magnetic_order": "none"}, "notes_on_the_results": {"notes": ["By Löwdin's projections, Ga's p orbital along the axis of Vzz holds 0.78 electrons, and the two across it 0.80 each on average. These counts move charge from anions to cations, so they compare only between sites with like neighbours, and to about 0.03 electron. In our tests an imbalance of under 0.2 electron followed the gradient poorly.", "The gradient at Pd1 and Pd2 is what is left of large parts that cancel. In our repeats of gradients over 0.3 × 10²¹ V/m² that passed our other checks, our DFT code's and VASP's sizes differed by over a quarter at 3 of 36 sites of Pd and 12 of 55 of Pt.", "At Ca, Pd1 and Pd2, a coarser mesh of k-points may change the gradient by up to a quarter, or by 0.04 × 10²¹ V/m² where it is small."]}, "run_times": {"this_property": ["Our DFT code, r²SCAN single point with electric field gradients, 2 runs (7 atoms): 26 s (1,470 k-points) and 30 s (2,880 k-points) on 16 vCPUs.", "Our DFT code, r²SCAN single point (7 atoms, 756 k-points): 15 s on 16 vCPUs (AMD EPYC).", "Together these used 19 vCPU-minutes."]}}